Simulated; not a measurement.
{"formula": "NaV(NH3)O3", "space_group": "P6_3", "property": "Bader charges", "method": {"name": "r²SCAN, with Bader's analysis of the density", "program": "our DFT code", "known_error": "In our tests on over 100 crystals, our DFT code's and VASP's mean charges of an element differed by 0.01 e in the median, and by about 0.3 e at most, in perchlorates, where our DFT code's match a calculation with all the electrons."}, "notes": ["A Bader charge is not an oxidation state: in a salt it's usually smaller, and in an alloy it also counts how the atoms share the space.", "Our own script averages the atoms' charges, and gives any maximum of the density on a bond between two like atoms of a non-metal or metalloid to those atoms.", "The remaining notes are on the crystal's structure and ground state.", "In a chromate or an alkali metal's vanadate, the gap in r²SCAN can be too wide, as four were by 15 to 23% in our tests."], "structure": {"cell": {"a": 5.979, "c": 6.181}, "sites": [["Na", "2a", 0, 0, 0], ["V", "2b", "1/3", "2/3", 0.1771], ["O", "6c", 0.1516, 0.3584, 0.251], ["N", "2b", "1/3", "2/3", 0.8503], ["H", "6c", 0.17, 0.6642, 0.7945]], "relaxed_in": "r²SCAN", "starting_structure": "a calculated one from the Open Quantum Materials Database"}, "values": {"mean_charges_e": {"Na": 0.89, "V": 2.2, "O": -1.08, "N": -1.3, "H": 0.48}, "mean_basin_volumes_Å3": {"Na": 8.4, "V": 8.0, "O": 18.5, "N": 15.9, "H": 2.6}}, "ground_state": {"method": "r²SCAN", "program": "our DFT code", "energy_above_hull_meV_per_atom": 9, "magnetic_order": "none"}, "run_times": {"this_property": ["Our DFT code, r²SCAN single point with Bader charges (18 atoms, 294 k-points): 37 s on 4 vCPUs (Intel Xeon)."]}}